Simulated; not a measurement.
{"formula": "LaPdGa2Al", "space_group": "I-4m2", "property": "optical response and colour of a metal", "method": {"name": "r²SCAN", "program": "dft", "known_error": "In our tests on 21 metals, its reflectance near 633 nm missed the measured one by 4 percentage points in the median, but by 19 to 28 in copper, TiN and AuAl₂, and in an earlier test by 38 in VN."}, "notes": ["The spectrum is that of independent particles, without local fields or spin–orbit coupling. The free electrons' damping isn't calculated, but taken as 0.1 eV. The transitions between bands are smeared by 0.1 eV, and their lifetimes, which would smooth peaks and dips, are left out.", "A reflectance is a flat surface's at normal incidence, and the colour is that of its mirror reflection in daylight. They and ε are means over polarisations. The film is free-standing and has that mean ε, and the sunlight is AM1.5G. The sphere is far smaller than the wavelength, and a value for a range is a mean over photon energy. The dip is the lowest clear local minimum from 390 to 750 nm, and its place is only rough.", "r²SCAN misplaces the f levels of La, so the transitions from or to them are unreliable.", "The lowest plasmon is taken as the first energy at which ε₁ rises through zero with an ε₂ under 2, or under 5 if that zero is sharp. The strongest peak of energy loss can lie far higher. Over 8 eV ε₁ often grazes zero, so the plasmon can be many eV wide, and another zero could have counted. Its energy hasn't been tested against measurement."], "values": {"unscreened_plasma_energy_of_free_electrons_eV": 4.57, "least_unscreened_plasma_energy_over_polarisations_eV": 4.44, "polarisation_of_plasmon_and_onset": "none, as they are those of the mean ε", "lowest_plasmon_eV": 13.72, "interband_onset_eV": null, "reflectance_percent": {"450 nm": 50, "550 nm": 49, "633 nm": 50, "650 nm": 50}, "permittivity_at_633_nm": {"ε1": 0.9, "ε2": 17}, "dip_in_reflectance": {"wavelength_nm": 560, "reflectance_percent": 49}, "interband_ε2": {"0.5 eV": 49, "0.75 eV": 36, "1 eV": 27, "1.25 eV": 20, "1.5 eV": 19, "2 eV": 16, "3 eV": 12, "5 eV": 9.8}, "colour_CIELAB": {"L*": 76, "a*": 0, "b*": -1, "C*": 1}, "sunlight_absorbed_by_an_opaque_piece_percent": 44, "daylight_through_a_10_nm_film_percent": 27, "width_of_hyperbolic_range_eV": 0.0, "absorption_of_a_small_sphere_in_water_um2_per_um3": {"400 to 700 nm": 17, "700 to 1350 nm": 6.8}, "mean_interband_ε2_from_800_to_2500_nm": 29}, "structure": {"cell": {"a": 4.247, "c": 10.929}, "sites": [["La", "2a", 0, 0, 0], ["Pd", "2c", 0, 0.5, 0.25], ["Ga", "4e", 0, 0, 0.384], ["Al", "2d", 0, 0.5, 0.75]], "relaxed_in": "r²SCAN", "starting_structure": "a calculated one from the Alexandria database"}, "ground_state": {"method": "r²SCAN", "program": "dft", "energy_above_hull_meV_per_atom": 89, "magnetic_order": "none"}, "notes_on_the_results": {"notes": ["The free electrons' plasma energy is 4.57 eV (4.4 across c and 4.8 along c). The mean ε₁ first rises through zero at 1.50 eV, but with an ε₂ of 19 that is too damped to count as a plasmon. The lowest zero that is sharp, or has little loss, is the plasmon at 13.72 eV.", "Up to 8 eV, the mean ε₂ of the transitions between bands has a local peak of 50 at 0.6 eV. It is already over 1 at 0.3 eV, the lowest energy that is looked at, so no onset is given. A clear window, in which it stays under 1 just above the plasmon, is looked for only where the plasmon lies under 5 eV.", "The absorption of a small sphere of it in water has no strong, clear peak between 0.5 and 5 eV, but rises to 53 μm² per μm³ by 5 eV. The sphere's plasmon needs ε₁ near −3.5 and a small ε₂.", "From 1.36 eV to 1.88 eV, ε₁ is negative for one polarisation and positive for another, and that is the widest of several such stretches. But to count as hyperbolic it has to be larger in size than ε₂ in both, and no such range is 0.05 eV wide. Within that stretch it comes nearest at 1.41 eV, where ε is −3.4 + 22i across c and 2.1 + 14i along c."]}, "run_times": {"this_property": ["r²SCAN single point with independent-particle optics (5 atoms, 576 k-points, 76 bands, k·p interpolation between the k-points): 58 s on 4 vCPUs (AMD EPYC)."]}}